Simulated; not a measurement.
{"formula": "CePd2Si2", "space_group": "I4/mmm", "property": "electron–phonon coupling and superconductivity", "method": {"name": "An attempt at harmonic phonons and their coupling to the electrons by linear response in r²SCAN, without spin–orbit coupling, and then at the isotropic Eliashberg equations, with an assumed μ* of 0.13, the conventional value (arXiv:cond-mat/9604124), which we take at the phonons' root mean square energy", "program": "dft", "known_error": "In our tests on 39 superconductors it gave 0.3 to 5.5 times the measured transition temperature, and typically 1.3 times, on 20 its λ was typically 1.5 times the value inferred from experiment, and a few metals that hardly superconduct, or don't, got transitions of up to 12 K, but no crystal in those tests has f electrons among its bands."}, "notes": ["r²SCAN treats the f electrons of Ce as ordinary band electrons, which is wrong where they are nearly localised. Their repulsion, which is left out, makes them heavier, and can break pairs or bind them without phonons, so the real heat capacity and transition may be quite different. Spin–orbit coupling is left out, which may matter with Ce.", "The remaining notes are on the crystal's structure and ground state.", "r²SCAN leaves the 4f electron of trivalent Ce at the Fermi level, which can make an insulator a metal. A partly filled 4f shell has several states in r²SCAN, and a calculation can end in one that is up to 0.1 eV per atom above the lowest.", "r²SCAN can give a metal moments that are too large, or that the real one lacks, and can choose the wrong order."], "caution": "Some of these results are doubtful; see the notes after them.", "structure": {"cell": {"a": 4.232, "c": 9.909}, "sites": [["Ce", "2a", 0, 0, 0], ["Pd", "4d", 0, 0.5, 0.25], ["Si", "4e", 0, 0, 0.3809]], "relaxed_in": "r²SCAN", "starting_structure": "a calculated one from the Materials Project"}, "values": {"electron_phonon_coupling_lambda": null, "superconducting_temperature_K": null}, "measured": ["The measured Sommerfeld coefficient is 131 mJ/K² per mole of formula units, with that of non-magnetic LaPd₂Si₂ subtracted, above 1.4 K, from the specific heat, on a single crystal (Sheikin et al., arXiv:cond-mat/0206573, 2002).", "A measured coefficient includes the enhancement of the electrons' mass by phonons and by spin fluctuations."], "ground_state": {"method": "r²SCAN", "program": "dft", "energy_above_hull_meV_per_atom": 0, "magnetic_order": "antiferromagnetic"}, "notes_on_the_results": {"notes": ["No value is given. The ground state has moments, which a run in PBEsol didn't keep, and this calculation is of the crystal without them.", "The run's numbers follow all the same. They may be far off.", "The DFT code relaxed the crystal again in r²SCAN, where its volume is 1.6% smaller and its cell's proportions change by 2%. Linear response gave its harmonic phonons and their coupling to the electrons, on a mesh that stands for a supercell 12 Å wide. The electrons' smearing of 0.4 eV, with which the phonons were calculated, can hide a weak charge-density wave. For the sums over the Fermi surface, the phonons and their coupling were interpolated onto a much denser mesh.", "Coupling: λ = 0.19, with 1.20 states per eV per atom at r²SCAN's Fermi level. The phonons that couple have a logarithmic mean of 16.4 meV and a root mean square of 22.2 meV, so λ⟨ω²⟩ = 95 meV². That product goes inversely as the mass of the atoms that move, so it weighs light atoms most, and compares the strength of scattering only between crystals of like masses. The highest phonon is 52.9 meV.", "Phonons under 14.2 meV give half of λ. By wavevector, the 43% of the zone that couples most strongly gives half. The three lowest of the 15 branches give 30%. By the atoms that move, Ce gives 0.04, Pd gives 0.09 and Si gives 0.06.", "Transition: the isotropic Eliashberg equations give none down to 0.1 K with an assumed repulsion of μ* = 0.13, or even 0.10.", "The coupling makes the electrons 1 + λ = 1.19 times as heavy, and with that their heat capacity over the temperature is γ = 16.87 mJ/(mol K²) per formula unit. The bands alone give a plasma energy of E = 3.1 eV and a Fermi speed of v = 0.23 × 10⁶ m/s, in the mean over directions. With no isotropic transition, no gap, penetration depth or coherence length is given.", "With an eighth of the points on the mesh for the Fermi surface, λ comes out within 1%. The full mesh's density of states is within 3% of the converged one. The phonons' own mesh wasn't refined. At q = (0.5, 0, 0.5) in the reciprocal axes of the cell that is given, where a distortion would double the primitive cell, the phonons are merely interpolated, so an instability there could be missed.", "The remaining notes are on the crystal's structure and ground state.", "Learned potentials relaxed some other structures of this formula and put them higher, and DFT didn't calculate them, so one may still be lower."]}, "run_times": {"this_property": ["r²SCAN single point, 2 runs (5 atoms): 4 s (128 k-points) and 10 s (972 k-points) on 4 vCPUs (Intel Xeon).", "r²SCAN relaxation (5 atoms, 512 k-points, 6 steps): 15 s on 4 vCPUs (Intel Xeon).", "r²SCAN DFPT electron–phonon coupling with its ground state, Boltzmann resistivity and Eliashberg equations (5 atoms, 432 k-points, 16-point q-mesh, 8,192-point fine k- and q-mesh): 53 min on 16 vCPUs (AMD EPYC).", "Together these used 14 vCPU-hours."]}}